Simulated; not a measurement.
{"formula": "Mg2SeS", "space_group": "R-3m", "property": "surface energy and band edges", "of": {"face": "(1 0 -1 1)", "termination": "half a plane of S, with Mg at 0.81 Å beneath it as cut"}, "method": {"name": "r²SCAN on a slab, with HSE06 for the band edges that are marked so", "program": "dft", "known_error": "In our tests on ten faces, ionisation energies were on average 0.4 eV off in HSE06 and 0.8 in r²SCAN, and up to 1.1 and 1.7 too low (MgO), and seven faces' affinities 0.3 and 0.4 eV off on average, and up to 0.9 and 1.2; the surface energy is untested."}, "notes": ["The cut leaves half of one plane on each side, and a face that ends in a whole plane can have very different values.", "The cut breaks 12.7 Mg–S (2.64 Å) and 8.5 Mg–Se (2.70 Å) bonds per nm², for the two new faces together.", "The slab is bare and stoichiometric. A learned potential (PET-OMat) chose its cut and starting positions, from which r²SCAN relaxed it, with its middle held. A reconstruction may have been missed.", "The remaining notes are on the crystal's structure and ground state.", "The gap in r²SCAN is typically 20 to 30% too narrow, by our tests."], "values": {"surface_energy_J_per_m2": 0.75, "ionisation_energy_eV": 6.07, "electron_affinity_eV": 3.41, "ionisation_energy_hse06_eV": 6.33, "electron_affinity_hse06_eV": 3.44, "gap_at_face_eV": 2.66, "tensile_surface_stress_averaged_over_directions_N_per_m": 0.0, "outer_atoms_move_out_from_slab_middle_A": {"S": -0.04}}, "structure": {"cell": {"a": 3.775, "c": 18.497}, "sites": [["Mg", "6c", 0, 0, 0.2469], ["Se", "3a", 0, 0, 0], ["S", "3b", 0, 0, 0.5]], "relaxed_in": "r²SCAN", "starting_structure": "a calculated one from the Alexandria database", "slab": {"atoms": 56, "thickness_A": 22.5, "surface_cell": {"a": 6.54, "b": 7.55, "gamma": 73.2}}}, "ground_state": {"method": "r²SCAN", "program": "dft", "energy_above_hull_meV_per_atom": 19, "magnetic_order": "none"}, "notes_on_the_results": {"notes": ["Another cut of this face gives 0.68 J/m²."]}, "run_times": {"this_property": ["The learned potential PET-OMat, first guess at the structure, which DFT may not use (4 atoms): 8 s on 4 vCPUs (AMD EPYC).", "The learned potential PET-OMat, screening and relaxations of candidate slabs, 3 runs (at most 128 atoms): from 27 s (1 face) to 1.7 min (13 faces) on 16 vCPUs (Intel Xeon), summing to 2.7 min.", "r²SCAN relaxation in a fixed cell, 10 runs (cell with vacuum, 4 steps): from 11 s (24 atoms, 15 k-points) to 52 s (80 atoms, 6 k-points) on 16 vCPUs (AMD EPYC), summing to 5.0 min.", "r²SCAN single point, 7 runs: from 6 s (4 atoms, 162 k-points) to 32 s (40 atoms, 4 k-points, cell with vacuum) on 4 vCPUs (AMD EPYC), summing to 2.1 min.", "r²SCAN single point, 11 runs (cell with vacuum): from 11 s (32 atoms, 18 k-points) to 40 s (80 atoms, 9 k-points) on 16 vCPUs (AMD EPYC), summing to 4.8 min.", "r²SCAN single point with band energies, 5 runs (cell with vacuum): from 30 s (32 atoms, 18 k-points, bands at 26 k-points) to 1.7 min (80 atoms, 9 k-points, bands at 17 k-points) on 16 vCPUs (AMD EPYC), summing to 5.7 min.", "r²SCAN single point with band energies (4 atoms, 108 k-points, bands at 1 k-point): 5 s on 4 vCPUs (AMD EPYC).", "HSE06 single point, 6 runs: from 4 s (4 atoms, 108 k-points) to 2.0 min (56 atoms, 4 k-points, cell with vacuum) on 16 vCPUs (AMD EPYC), summing to 5.5 min.", "Together these used 6.5 vCPU-hours.", "These runs were for 5 cuts of its faces together."]}}